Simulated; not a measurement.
{"formula": "C8H2Ni2O6", "space_group": "R3m", "property": "orbital make-up of the electronic states", "method": {"name": "r²SCAN+rVV10, with Löwdin's projections of the states", "program": "our DFT code", "known_error": "In our tests on 61 crystals, our DFT code and VASP agreed within 0.05 eV on a centre and 1 point on a share nine times in ten, but another choice of orbitals often changes a share by 10 to 60% of itself, and typically moves a centre by 0.1 eV, or by 0.3 for an early metal's d and 0.7 for a metal's p."}, "notes": ["Our DFT code projects the states on free atoms' orbitals, made orthogonal by Löwdin's method, and our own script averages over energy, so counts and shares are approximate.", "A shell's centre is the mean energy of the middle 80% of its filled states, over all its element's atoms, and its marks are the means around their 10% and 90% points. Its count includes its share of the bonds, so a formally empty shell has one too.", "Energies are from the valence-band top, and states are counted down to −12 eV. A shell may have gaps between its marks, so its centre is a mean and needn't be a level. Weight in a distant band can pull a mark far out, and the centre too.", "The shares of the highest filled and the lowest empty state are means over any states that are degenerate with them. Those within 0.3 eV can differ, since a flatter band nearby can outweigh that state.", "The rest of the states lies in shells that aren't named, such as most elements' outer s, or in no orbital, as between the atoms. Most metals' empty p shells aren't projected on, so their neighbours' counts and shares take in part of that weight.", "The remaining notes are on the crystal's structure and ground state.", "Without a U, the gap in r²SCAN+rVV10 of a compound with moments on an open d shell can be several times too narrow.", "r²SCAN+rVV10 can choose the wrong magnetic order, or give one to a crystal that really has none."], "caution": "Some of these results are doubtful; see the notes after them.", "structure": {"cell": {"a": 25.763, "c": 6.704}, "sites": [["Ni", "18c", 0.0078, 0.2971, 0], ["H", "9b", 0.1429, 0.8571, 0.2592], ["H", "9b", 0.1746, 0.8254, 0.9619], ["C", "9b", 0.1497, 0.8503, 0.4138], ["C", "9b", 0.1671, 0.8329, 0.8083], ["C", "18c", 0.0059, 0.4551, 0.3778], ["C", "18c", 0.0245, 0.4649, 0.1729], ["C", "18c", 0.0305, 0.4223, 0.0457], ["O", "18c", 0.0125, 0.3694, 0.1156], ["O", "18c", 0.0521, 0.2821, 0.2051], ["O", "18c", 0.0791, 0.3409, 0.8078]], "relaxed_in": "r²SCAN+rVV10", "starting_structure": "a measured one from the Crystallography Open Database"}, "values": {"filled_shells": {"Ni 3d": {"electrons_per_atom": 8.3, "centre_eV": -1.99, "lower_mark_eV": -4.8, "upper_mark_eV": -0.6}, "H 1s": {"electrons_per_atom": 0.7, "centre_eV": -5.84, "lower_mark_eV": -10.2, "upper_mark_eV": -3.5}, "C 2p": {"electrons_per_atom": 2.4, "centre_eV": -5.41, "lower_mark_eV": -10.0, "upper_mark_eV": -0.8}, "O 2p": {"electrons_per_atom": 4.8, "centre_eV": -4.52, "lower_mark_eV": -8.7, "upper_mark_eV": -1.0}}, "shares_within_0.3_eV_of_the_valence_band_top_percent": {"O 2p": 36, "C 2p": 35, "Ni 3d": 27, "the rest": 2}, "shares_within_0.3_eV_of_the_conduction_band_bottom_percent": {"Ni 3d": 80, "O 2p": 9, "C 2p": 3, "the rest": 8}, "shares_of_the_highest_filled_state_percent": {"O 2p": 42, "C 2p": 31, "Ni 3d": 24, "the rest": 3}, "shares_of_the_lowest_empty_state_percent": {"Ni 3d": 80, "O 2p": 8, "C 2p": 3, "the rest": 8}}, "ground_state": {"method": "r²SCAN+rVV10", "program": "our DFT code", "energy_above_hull_meV_per_atom": 265, "magnetic_order": "antiferromagnetic", "kind_of_order_is_decided_in_this_method": false}, "notes_on_the_results": {"notes": ["What a shell has below the lowest energy that is counted, as in the 2s bands of N, O and F, is left out, so its count can be short. That limit may run through a band here, so the marks and centres of H 1s may depend on it.", "The remaining notes are on the crystal's structure and ground state.", "The magnetic order is undecided, since the lowest states are too close to rank with confidence.", "The gap depends on the order: in r²SCAN+rVV10 and on the same k-points, another state, with a net moment of 2.0 μB per formula unit, has a gap that is 0.12 eV narrower."]}, "run_times": {"this_property": ["Our DFT code, r²SCAN+rVV10 single point with density of states (54 atoms, 4×4×4 k-mesh, 9×9×9 k-mesh for the density of states, spin-polarised): 26 min on 16 vCPUs (AMD EPYC)."]}}